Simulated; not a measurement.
{"formula": "MgAgAl", "space_group": "Amm2", "property": "relaxed structure and formation energy", "method": {"name": "r²SCAN", "program": "dft", "known_error": "On alloys and other crystals with few anions or none in our tests, it missed measured formation enthalpies by 0.05 eV per atom and volumes by 1.5% on average. Its competing phases and elements may have used any of our builds. Put on one zero, their energies agreed within 0.13 meV per atom in nine of ten, but about one magnetic run in fifty ended in another state."}, "notes": ["A learned potential took the relaxation's first steps, and DFT finished it. No distortion of lower symmetry was looked for, except any that an order of spins or orbitals brings, so the crystal may be unstable against one.", "The hull is built from a list of measured and predicted phases of these elements, in the same method. Most of those were relaxed by a learned potential and then loosely by DFT, which in a few left the potential's cell as it was.", "In our tests the cohesive energies of 22 transition metals missed by 0.4 eV per atom on average, and a compound carries its elements' errors in proportion.", "The states at the Fermi level are averaged over about 0.1 eV.", "A label such as Mg1 counts that element's sites, in the structure's order.", "The formation energy is relative to hcp Mg, fcc Ag and fcc Al.", "The relaxed crystal is itself among the listed phases, one from the Materials Project."], "structure": {"cell": {"a": 8.765, "b": 5.43, "c": 9.166}, "sites": [["Mg", "4c", 0.1839, 0, 0], ["Mg", "4c", 0.3085, 0, 0.332], ["Ag", "4c", 0.2599, 0, 0.6585], ["Ag", "4d", 0, 0.247, 0.2643], ["Al", "2a", 0, 0, 0.5089], ["Al", "2b", 0.5, 0, 0.8346], ["Al", "4e", 0.5, 0.243, 0.08]], "relaxed_in": "r²SCAN", "before_relaxation": {"source": "a calculated one from the Materials Project", "space_group": "Amm2", "cell": {"a": 8.736, "b": 5.544, "c": 9.256}, "sites": [["Mg", "4c", 0.1854, 0, 0], ["Mg", "4c", 0.3145, 0, 0.3346], ["Ag", "4c", 0.2617, 0, 0.6577], ["Ag", "4d", 0, 0.2458, 0.262], ["Al", "2a", 0, 0, 0.5055], ["Al", "2b", 0.5, 0, 0.8387], ["Al", "4e", 0.5, 0.2367, 0.0847]]}}, "values": {"formation_energy_eV_per_atom": -0.13, "energy_above_hull_meV_per_atom": 23, "cohesive_energy_eV_per_atom": 2.85, "band_gap_eV": 0.0, "states_at_fermi_level_per_eV_per_atom": 0.25, "unenhanced_sommerfeld_coefficient_mJ_per_K2_per_mol_of_atoms": 0.6, "density_g_per_cm3": 4.85, "volume_Å3_per_atom": 18.18, "magnetic_order": "none", "dimensions_of_bonding": 3, "is_polar": true, "nearest_neighbours_Å": {"Ag–Al": 2.61, "Al–Al": 2.61, "Mg–Ag": 3.02}, "neighbours": {"Mg1": "7 Ag (2 at 3.03, 2 at 3.15 and 3 at 3.20 Å), 5 Al (2 at 3.15 and 3 at 3.16 Å) and 4 Mg (1 at 3.22, 1 at 3.23 and 2 at 3.31 Å)", "Mg2": "5 Ag (1 at 3.02, 2 at 3.08 and 2 at 3.18 Å), 7 Al (5 at 3.15 and 2 at 3.19 Å) and 4 Mg (1 at 3.23, 2 at 3.31 and 1 at 3.36 Å)", "Ag1": "4 Al (2 at 2.63, 1 at 2.65 and 1 at 2.66 Å), 2 Ag at 2.83 Å and 6 Mg at 3.02 to 3.20 Å [icosahedron]", "Ag2": "2 Al at 2.61 and 2.71 Å, 4 Ag (1 at 2.68, 1 at 2.75 and 2 at 2.83 Å) and 6 Mg (2 at 3.03, 2 at 3.08 and 2 at 3.20 Å) [icosahedron]", "Al1": "6 Ag (2 at 2.61, 2 at 2.66 and 2 at 2.71 Å) and 6 Mg (2 at 3.15 and 4 at 3.16 Å) [icosahedron]", "Al2": "4 Al (2 at 2.61 and 2 at 2.72 Å), 2 Ag at 2.65 Å and 6 Mg (2 at 3.16 and 4 at 3.19 Å) [icosahedron]", "Al3": "4 Al at 2.61 to 2.79 Å, 2 Ag at 2.63 Å and 6 Mg at 3.15 Å [icosahedron]"}, "lowest_mixture_of_other_formulas": [{"formula": "Mg5Ag6Al", "space_group": "Immm", "share_of_atoms": 0.5, "formation_energy_eV_per_atom": -0.197, "structure_is_from": "Alexandria"}, {"formula": "Mg3Ag2Al", "space_group": "Fd-3m", "share_of_atoms": 0.25, "formation_energy_eV_per_atom": -0.174, "structure_is_by_analogy": true}, {"formula": "Al", "share_of_atoms": 0.25}], "energy_above_that_mixture_meV_per_atom": 12}, "notes_on_the_results": {"notes": ["The crystal lies 23 meV per atom above another structure of this formula, one from our own calculations in space group Cmcm. That structure has a formation energy of −0.153 eV per atom and 18.0 Å³ per atom, and is listed with 12 atoms in its primitive cell. On its own mesh of k-points, that structure's gap is zero in r²SCAN.", "No lower state came from starting with parallel spins.", "Its electrons could fill whole bands, but these overlap the next by at least 1.03 eV."]}, "run_times": {"relaxation_and_ground_state": ["The learned potential PET-MAD, first guess at the structure, which DFT may not use (12 atoms): 9 s on 4 vCPUs (Intel Xeon).", "r²SCAN single point, 4 runs (12 atoms): from 14 s (144 k-points, light settings) to 33 s (144 k-points, spin-polarised, light settings) on 4 vCPUs (Intel Xeon), summing to 93 s.", "r²SCAN single point (12 atoms, 500 k-points): 19 s on 16 vCPUs (Intel Xeon).", "r²SCAN relaxation, 2 runs (12 atoms): 15 s (180 k-points, 5 steps) and 19 s (500 k-points, 4 steps) on 16 vCPUs (Intel Xeon).", "r²SCAN single point with band energies (12 atoms, 216 k-points, bands at 193 k-points): 26 s on 16 vCPUs (Intel Xeon).", "Together these used 28 vCPU-minutes."]}}